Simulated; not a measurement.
{"formula": "Mg5CrS6", "space_group": "C2/m", "property": "dielectric response", "method": {"name": "r²SCAN finite displacements for the vibrations and the Born charges, by forces and Berry phases, and PBEsol+U (U = 2.8 eV on Cr) perturbation theory for the electronic permittivity, at 0 K, in its magnetic order", "program": "dft", "known_error": "In our tests on magnetic insulators, nearly all with a U, PBEsol's electronic permittivity on its own structures was typically 17% above the measured one (17 crystals, whose mean errors ran from 5 to 40%), and in CrN, where it stood in as it does here, both permittivities were about 35% above those of one measured film."}, "notes": ["The indices and the reflectance, at normal incidence, hold well below the gap and above the vibrations, and the polarisability is by Clausius and Mossotti's relation. A single permittivity is a mean over directions, and the single index and the reflectance follow from the mean electronic permittivity. The principal indices are listed lowest first, and the birefringence is their spread.", "Tensors have x along a and y in the plane of a and b, and a Born tensor is that of the atom at its site's listed position, with a row for each direction of the field. An element's sites are numbered in the structure's order.", "The listed frequencies are harmonic, at Γ and transverse, with each degenerate set given once, and a negative one is imaginary. Stability away from Γ wasn't calculated.", "The remaining notes are on the crystal's structure and ground state.", "r²SCAN can choose the wrong magnetic order, or give one to a crystal that really has none.", "r²SCAN puts the magnetic metals Cr, Fe and Co too low in energy beside many of their compounds, so this crystal's energy above the hull may be too high."], "caution": "Some of these results are doubtful; see the notes after them.", "values": {"static_permittivity": null, "electronic_permittivity": 6.27, "ionic_permittivity": null, "refractive_index": 2.5, "principal_refractive_indices": [2.498, 2.501, 2.514], "birefringence": 0.016, "reflectance_below_the_gap": 0.184, "electronic_polarisability_Å3_per_formula_unit": 31.9, "static_permittivity_tensor": null, "electronic_permittivity_tensor": [[6.3, 0, -0.03], [0, 6.24, 0], [-0.03, 0, 6.27]], "born_charges_e": [{"site": "Mg1", "mean": 2.49, "tensor": [[2.6, 0, -0.11], [0, 2.26, 0], [-0.09, 0, 2.62]]}, {"site": "Mg2", "mean": 2.37, "tensor": [[2.21, 0, -0.08], [0, 2.37, 0], [-0.01, 0, 2.55]]}, {"site": "Mg3", "mean": 2.28, "tensor": [[2.42, 0, 0.06], [0, 2.36, 0], [-0.01, 0, 2.07]]}, {"site": "Cr", "mean": 1.93, "tensor": [[2.1, 0, -0.15], [0, 1.83, 0], [-0.09, 0, 1.86]]}, {"site": "S1", "mean": -2.26, "tensor": [[-2.43, 0, 0.28], [0, -2.12, 0], [0.24, 0, -2.23]]}, {"site": "S2", "mean": -2.3, "tensor": [[-2.27, 0.06, -0.07], [-0.03, -2.33, 0.04], [-0.07, 0.01, -2.31]]}], "infrared_active_frequencies_cm-1": [149, 149, 167, 173, 180, 184, 212, 223, 225, 234, 240, 245, 264, 268, 271, 294, 300, 344], "permittivity_that_each_adds": null, "other_optical_frequencies_cm-1": [-43, 172, 178, 184, 190, 198, 210, 243, 251, 255, 271, 284, 290, 304, 315], "highest_polar_longitudinal_frequency_cm-1": 393}, "structure": {"cell": {"a": 6.326, "b": 11.064, "c": 6.323, "beta": 108.52}, "sites": [["Mg", "2a", 0, 0, 0], ["Mg", "4g", 0, 0.333, 0], ["Mg", "4h", 0, 0.1685, 0.5], ["Cr", "2d", 0, 0.5, 0.5], ["S", "4i", 0.2589, 0, 0.7412], ["S", "8j", 0.2544, 0.3337, 0.7524]], "relaxed_in": "r²SCAN", "starting_structure": "a calculated one from the Alexandria database"}, "ground_state": {"method": "r²SCAN", "program": "dft", "energy_above_hull_meV_per_atom": 34, "magnetic_order": "antiferromagnetic"}, "notes_on_the_results": {"notes": ["Perturbation theory here doesn't take r²SCAN with spin, so the electronic permittivity is PBEsol+U's, on the same structure. HSE06 gave no electronic permittivity. The response to a field didn't converge with the k-points of our usual mesh, and no finer one was run. So PBEsol stood in for HSE06, with a U of 2.8 eV on Cr. In our tests PBEsol+U's value was 8 to 34% above HSE06's in seven magnets, and 81% in one with a narrow gap, so it doesn't compare well with another crystal's in HSE06.", "The static permittivity is too unsure to count as a result. A vibration at Γ is imaginary, at 43i cm⁻¹, so in r²SCAN the crystal would distort, unless zero-point motion or heat holds it. The ions' response holds only at a minimum. Moving the atoms along the vibration at 43i cm⁻¹ would lower the space group to P-1. As calculated, the static permittivity would be 16.1 along b, and from 15.2 to 16.1 in the plane of a and c, with a mean of 15.8.", "The lowest optical vibration's kinetic energy is 96% S, and the highest one's 90% Mg.", "By site, the lowest vibration's kinetic energy is 90% S2.", "With so narrow a gap the electronic permittivity can be far off.", "Whether it has a gap depends on its magnetic state, since it is a metal in at least one other that was tried.", "The structure's symmetry forbids piezoelectricity.", "For comparison, the crystal was relaxed again and calculated wholly in PBEsol, with a U of 2.8 eV on Cr. Its volume there is 1.1% smaller. Its gap on the k-mesh is then 0.72 eV. That gives a mean electronic permittivity of 6.28 and no firm static one, with the lowest vibration at 101i cm⁻¹. That relaxation, and any run in PBEsol with phonons or Berry phases, count in this record's times, but not in its values.", "A separate calculation in HSE06, on the structure that is given, and free to go on to a finer k-mesh, gave a mean electronic permittivity of 5.36.", "The remaining notes are on the crystal's structure and ground state.", "Without a U, the gap in r²SCAN of a compound with moments on an open d shell can be several times too narrow."]}, "run_times": {"this_property": ["r²SCAN finite-difference Γ-point phonons with their ground state (24 atoms, 90 k-points, spin-polarised): 25 min on 16 vCPUs (Intel Xeon).", "r²SCAN single point with Berry-phase polarisation, 21 runs (24 atoms, 150 k-points, spin-polarised): 28 s to 3.0 min each on 16 vCPUs, summing to 29 min.", "HSE06 single point (24 atoms, 24 k-points, spin-polarised): 62 s on 16 vCPUs (Intel Xeon).", "HSE06 DFPT permittivity and Born charges with their ground state (24 atoms, 24 k-points, spin-polarised): 47 min on 32 vCPUs (Intel Xeon).", "PBEsol+U single point, 6 runs (24 atoms, spin-polarised): from 8 s to 16 s (both of those: 12 k-points, light settings) on 4 vCPUs, summing to 79 s.", "PBEsol+U single point, 3 runs (24 atoms, spin-polarised): from 8 s (90 k-points) to 17 s (96 k-points) on 16 vCPUs, summing to 39 s.", "PBEsol+U search for the lowest filling of the orbitals, 3 runs (24 atoms, 9 k-points, spin-polarised, light settings): 6 s to 1.9 min each on 4 vCPUs, summing to 2.4 min.", "PBEsol+U single point with band energies, 6 runs (24 atoms, 90 k-points, spin-polarised): from 19 s (bands at 10 k-points) to 79 s (bands at 114 k-points) on 16 vCPUs, summing to 3.4 min.", "PBEsol+U DFPT permittivity and Born charges with their ground state (24 atoms, 60 k-points, further k-points of its own for the field's response, spin-polarised): 1.8 min on 16 vCPUs (Intel Xeon).", "PBEsol+U relaxation (24 atoms, 48 k-points, spin-polarised, 5 steps): 41 s on 16 vCPUs (Intel Xeon).", "PBEsol+U DFPT Γ-point phonons, permittivity and Born charges with their ground state (24 atoms, 64 k-points, further k-points of its own for the field's response, spin-polarised): 3.6 min on 16 vCPUs (Intel Xeon).", "Together these used 43 vCPU-hours."]}}